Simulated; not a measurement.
{"formula": "LaV3O9", "space_group": "P2_1/m", "property": "vacancy", "of": {"defect": "La vacancy", "charge": 0}, "method": {"name": "r²SCAN supercell, relaxed in a fixed cell", "program": "dft", "known_error": "In 25 pure metals the vacancy's energy was 0.3 eV from the measured one on average and up to 1.1 eV off, and five vacancies other than O's in compounds with a gap were 0.2 to 1.1 eV too low; no alloy or metallic compound was checked, and of magnetic compounds only two oxides, whose O vacancies were 0.3 and 0.9 eV too high."}, "notes": ["Only the neutral defect was calculated, though in a crystal with a gap a charged one may cost less.", "The remaining notes are on the crystal's structure and ground state.", "In our tests on thirteen oxides of pentavalent V, the gap in r²SCAN was from 13% narrower than the measured one to 30% wider, and more often wider."], "values": {"formation_energy_with_its_atom_put_in_its_element_eV": null, "element_as": null, "change_of_net_moment_muB": null}, "structure": {"cell": {"a": 4.974, "b": 9.489, "c": 7.44, "beta": 100.25}, "sites": [["La", "2e", 0.0784, 0.25, 0.0009], ["V", "2e", 0.7358, 0.25, 0.3487], ["V", "4f", 0.4441, 0.5725, 0.3011], ["O", "2e", 0.0654, 0.25, 0.3532], ["O", "2e", 0.6141, 0.25, 0.125], ["O", "2e", 0.7165, 0.25, 0.723], ["O", "4f", 0.2227, 0.0089, 0.1442], ["O", "4f", 0.2817, 0.1096, 0.7815], ["O", "4f", 0.3883, 0.5926, 0.5598]], "relaxed_in": "r²SCAN", "starting_structure": "a calculated one from the Materials Project"}, "ground_state": {"method": "r²SCAN", "program": "dft", "energy_above_hull_meV_per_atom": 15, "magnetic_order": "none"}, "notes_on_the_results": {"notes": ["Its energy isn't settled. Of the 64 atoms over 5.1 Å away, it moves 4 by more than the 0.5 Å that is allowed. The largest such move is O's 0.69 Å, so the supercell may be too small for it, or the crystal unstable. In a supercell of 104 atoms that repeats every 11.3 Å, the calculation gave 14.39 eV for the vacancy, against double hcp La (space group P6_3/mmc). The cell's net moment changed by 1.00 μB. A lone vacancy's energy in this crystal may be very different, so nothing here counts as a value. A learned potential (PET-OMat) gave DFT its first guess. Four further starting structures for DFT had a new bond between two of the vacancy's anions. Those gave no clearly lower form."]}, "run_times": {"this_property": ["The learned potential PET-OMat, relaxations of a supercell with a vacancy (103 atoms, 1 defect position): 5.9 min on 16 vCPUs (AMD EPYC).", "r²SCAN relaxation in a fixed cell, 15 runs (4 k-points): from 39 s (104 atoms, 8 steps) to 3.8 min (103 atoms, spin-polarised, 12 steps) on 16 vCPUs (AMD EPYC), summing to 24 min.", "r²SCAN single point, 20 runs (103 atoms, spin-polarised): from 39 s to 1.9 min (both of those: 4 k-points) on 16 vCPUs, summing to 19 min.", "r²SCAN single point, 2 runs (26 atoms): 12 s (16 k-points) and 18 s (48 k-points) on 4 vCPUs (AMD EPYC).", "Together these used 13 vCPU-hours.", "Its runs, timed or not, include those on the perfect crystal, but not any shared ones behind its element's energy."]}}